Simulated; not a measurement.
{"formula": "V3Cl8", "space_group": "C2/m", "property": "effective masses", "method": {"name": "r²SCAN+U+rVV10 without spin–orbit coupling or phonons, as the bare bands' conductivity masses, averaged over each edge's carriers at 300 K", "program": "The DFT code and BoltzTraP2 26.3.1"}, "notes": ["The layers lie in the ab plane.", "A carrier's mass is the harmonic mean over directions.", "The distance to the next band is the least at one k-point, among the states within 0.1 eV of the edge.", "A density-of-states mass is that of one band with both spins which would hold as many carriers.", "The moments are held in their order, which a real crystal may have lost at 300 K. Another order, even of nearly the same energy, can halve or double a heavy mass.", "Values are capped at 50 mₑ. A heavier mass is only rough, and the interpolation's noise can make it far too light.", "These masses can depend strongly on the U, and with the same U two codes differed by a quarter in one of our tests. Real carriers in such a crystal may hop as small polarons, which are left out.", "Coordinates of k are in the reciprocal axes of the conventional cell.", "The remaining notes are on the crystal's structure and ground state.", "In our tests on five chlorides and bromides, the gap in r²SCAN with a U was up to 1.5 eV too narrow.", "r²SCAN+U+rVV10 can choose the wrong magnetic order, or give one to a crystal that really has none.", "With a U, an order of the d orbitals can distort a crystal far more than it really does."], "caution": "Some of these results are doubtful; see the notes after them.", "values": {"electron_mass_mₑ": 7.1, "electron_masses_by_direction_mₑ": {"along b": 4.2, "along a": 5.5, "along c": "over 50"}, "electron_mass_within_layers_mₑ": 4.8, "electron_density_of_states_mass_mₑ": 8.2, "effective_density_of_conduction_states_at_300_K_per_cm3": 5.8e+20, "conduction_bottom_at": "zone-boundary point k = (1, 0, 0)", "distance_to_the_next_conduction_band_of_its_spin_eV": 0.15, "distance_to_the_conduction_bottom_of_the_other_spin_eV": 1.74, "hole_mass_mₑ": 12, "hole_masses_by_direction_mₑ": {"along b": 8.3, "along a": 8.4, "along c": "over 50"}, "hole_mass_within_layers_mₑ": 8.3, "hole_density_of_states_mass_mₑ": 12, "effective_density_of_valence_states_at_300_K_per_cm3": 1e+21, "valence_top_at": "zone-boundary point k = (1, 0, −0.5)", "distance_to_the_next_valence_band_of_its_spin_eV": 0.35, "distance_to_the_valence_top_of_the_other_spin_eV": 2.03}, "structure": {"cell": {"a": 12.303, "b": 7.074, "c": 5.701, "beta": 90.29}, "sites": [["V", "2a", 0, 0, 0], ["V", "4e", 0.25, 0.25, 0], ["Cl", "4i", 0.1686, 0, 0.2455], ["Cl", "4i", 0.3261, 0, 0.7708], ["Cl", "8j", 0.0908, 0.2433, 0.7705]], "relaxed_in": "r²SCAN+U+rVV10 (U = 1 eV on V)", "starting_structure": "a guess, made by putting other elements into another crystal's structure, and relaxing or resizing it with learned potentials"}, "ground_state": {"method": "r²SCAN+U+rVV10", "program": "dft", "energy_above_hull_meV_per_atom": 9, "magnetic_order": "ferromagnetic", "kind_of_order_is_decided_in_this_method": false}, "notes_on_the_results": {"notes": ["The conduction band comes within 0.02 eV of its bottom at the zone-boundary point k = (1, 0, −0.5) too.", "Electrons, whose edge lies at the zone-boundary point k = (1, 0, 0): 4.19 mₑ along b, 5.53 along a and 500 along c, with a harmonic mean of 7.12. Within the layers the mass runs from 4.19 mₑ along b to 5.53 along a, with a harmonic mean of 4.77. Their band comes within 0.02 eV of that edge at the zone-boundary point k = (1, 0, −0.5), where the gap counts as direct. Their density-of-states mass, that of one band with both spins which would hold as many carriers as all their valleys do, is 8.15 mₑ. At the edge's own wavevector, the next band of its spin lies 0.33 eV higher. Among the states within 0.1 eV of the edge, that vertical distance falls to about 0.15 eV. The other spin's edge lies about 1.74 eV higher.", "Holes, whose edge lies at the zone-boundary point k = (1, 0, −0.5): 8.27 mₑ along b, 8.41 along a and 500 along c, with a harmonic mean of 12.4. Within the layers the mass runs from 8.27 mₑ along b to 8.41 along a, with a harmonic mean of 8.34. Their density-of-states mass, that of one band with both spins which would hold as many carriers as all their valleys do, is 11.7 mₑ. At the edge's own wavevector, the next band of its spin lies 0.45 eV lower. Among the states within 0.1 eV of the edge, that vertical distance falls to about 0.35 eV. The other spin's edge lies about 2.03 eV lower.", "HSE06 puts the valence top at zone-boundary point k = (0.5, 0.5, −0.5), so the holes' masses may differ from these.", "The gap of these bands, 0.19 eV, is well under HSE06's, 1.07, but HSE06 can overstate the gaps of such compounds, so either may be the nearer.", "The real crystal may be a metal, without these band edges.", "The remaining notes are on the crystal's structure and ground state.", "The crystal's relaxation began in space group P-3m1 with 22 atoms in the primitive cell, and didn't keep that symmetry.", "The magnetic order is undecided, since the lowest states are too close to rank with confidence."], "on_the_method": {"known_error": "We have no test on magnets or on bands as narrow as its electrons' and holes', whose masses depend strongly on the functional and the U, and whose real carriers often hop as small polarons."}}, "run_times": {"this_property": ["r²SCAN+U+rVV10 single point with band energies, 5 runs (11 atoms, 160 k-points, spin-polarised): from 26 s to 35 s (both of those: bands at 320 k-points) on 16 vCPUs (Intel Xeon), summing to 2.5 min.", "BoltzTraP2, band interpolation and Boltzmann transport (11 atoms, 5 bands, 591 irreducible k-points): 5 s on 4 vCPUs (AMD EPYC).", "Together these used 40 vCPU-minutes."]}}